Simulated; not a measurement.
{"formula": "Fe5RuIr6", "space_group": "Immm", "property": "relaxed structure and formation energy", "method": {"name": "r²SCAN", "program": "dft", "known_error": "On magnetic metals in our tests, it missed measured formation enthalpies by 0.08 eV per atom and volumes by 2% on average. Its competing phases and elements may have used any of our builds. Put on one zero, their energies agreed within 0.13 meV per atom in nine of ten, but about one magnetic run in fifty ended in another state."}, "notes": ["A learned potential took the relaxation's first steps, and DFT finished it. No distortion of lower symmetry was looked for, except any that an order of spins or orbitals brings, so the crystal may be unstable against one.", "The values with spin–orbit coupling rest on a further run, with no atom moved and the spins started along c. All the others leave it out.", "The hull is built from a list of measured and predicted phases of these elements, in the same method. Most of those were relaxed by a learned potential and then loosely by DFT, which in a few left the potential's cell as it was.", "In our tests the cohesive energies of 22 transition metals missed by 0.4 eV per atom on average, and a compound carries its elements' errors in proportion.", "The states at the Fermi level are averaged over about 0.1 eV.", "A label such as Fe1 counts that element's sites, in the structure's order.", "The formation energy is relative to ferromagnetic bcc Fe, hcp Ru and fcc Ir.", "Our list of phases has no other structure of this formula, so none was compared.", "r²SCAN puts the magnetic metals Cr, Fe and Co too low in energy beside many of their compounds, so one that has been made can seem unstable, most of all where that element is among its competing phases. In our tests, the formation energies of CoSb, Co₂P, Zr₂Co, HfCo₂, FeGe, FeSi and Cr₃Si lay about 0.1 to 0.2 eV per atom above measured ones, but those of Pt's alloys with Cr or Fe (CrPt₃, FePt, FePt₃ and Fe₃Pt) lay about as far below.", "The magnetic orders were compared without spin–orbit coupling, which is strong on Ru, and can change which is lowest.", "r²SCAN can give a metal moments that are too large, or that the real one lacks, and can choose the wrong order."], "caution": "Some of these results are doubtful; see the notes after them.", "structure": {"cell": {"a": 3.882, "b": 7.109, "c": 11.67}, "sites": [["Fe", "2a", 0, 0, 0], ["Fe", "4i", 0, 0, 0.3401], ["Fe", "4j", 0.5, 0, 0.1694], ["Ru", "2d", 0.5, 0, 0.5], ["Ir", "4h", 0, 0.2568, 0.5], ["Ir", "8l", 0, 0.2464, 0.1672]], "relaxed_in": "r²SCAN", "before_relaxation": {"source": "a calculated one from the Alexandria database", "space_group": "Immm", "cell": {"a": 3.796, "b": 7.396, "c": 11.396}, "sites": [["Fe", "2a", 0, 0, 0], ["Fe", "4i", 0, 0, 0.3356], ["Fe", "4j", 0.5, 0, 0.168], ["Ru", "2d", 0.5, 0, 0.5], ["Ir", "4h", 0, 0.2554, 0.5], ["Ir", "8l", 0, 0.2466, 0.1675]]}}, "values": {"formation_energy_eV_per_atom": -0.118, "energy_above_hull_meV_per_atom": 57, "cohesive_energy_eV_per_atom": 6.15, "band_gap_eV": 0.0, "states_at_fermi_level_per_eV_per_atom": 0.65, "unenhanced_sommerfeld_coefficient_mJ_per_K2_per_mol_of_atoms": 1.54, "density_g_per_cm3": 15.81, "volume_Å3_per_atom": 13.42, "magnetic_order": "ferrimagnetic", "kind_of_order_is_decided_in_this_method": false, "net_moment_μB_per_formula_unit": 1.7, "formation_energy_with_spin_orbit_eV_per_atom": -0.119, "band_gap_with_spin_orbit_eV": 0.0, "states_at_fermi_level_with_spin_orbit_per_eV_per_atom": 0.67, "dimensions_of_bonding": 3, "is_polar": false, "nearest_neighbours_Å": {"Fe–Ir": 2.6, "Ru–Ir": 2.66}, "neighbours": {"Fe1": "8 Ir (4 at 2.60 and 4 at 2.62 Å) and 4 Fe at 2.77 Å [cuboctahedron]", "Fe2": "8 Ir (2 at 2.61, 4 at 2.65 and 2 at 2.67 Å), 2 Ru at 2.69 Å and 2 Fe at 2.78 Å [cuboctahedron]", "Fe3": "8 Ir (4 at 2.61, 2 at 2.62 and 2 at 2.63 Å) and 4 Fe (2 at 2.77 and 2 at 2.78 Å) [cuboctahedron]", "Ru": "8 Ir at 2.66 Å and 4 Fe at 2.69 Å [cuboctahedron]", "Ir1": "6 Fe (2 at 2.60, 2 at 2.61 and 2 at 2.63 Å), 2 Ru at 2.66 Å and 4 Ir at 2.75 Å [cuboctahedron]", "Ir2": "7 Fe at 2.61 to 2.67 Å, 1 Ru at 2.66 Å and 4 Ir (2 at 2.74 and 2 at 2.75 Å) [cuboctahedron]"}, "shortest_distances_of_other_pairs_Å": {"Ru–Ru": 3.88}, "lowest_mixture_of_other_formulas": [{"formula": "FeIr", "space_group": "Pm-3m", "share_of_atoms": 0.833, "formation_energy_eV_per_atom": -0.2, "structure_is_by_analogy": true}, {"formula": "RuIr", "space_group": "Pmma", "share_of_atoms": 0.167, "formation_energy_eV_per_atom": -0.052, "structure_is_from": "our own calculations"}], "energy_above_that_mixture_meV_per_atom": 57}, "notes_on_the_results": {"notes": ["The magnetic order is undecided, since the lowest states are too close to rank with confidence."]}, "run_times": {"relaxation_and_ground_state": ["The learned potential PET-OMat, first guess at the structure, which DFT may not use (12 atoms): 9 s on 4 vCPUs (AMD EPYC).", "r²SCAN single point, 14 runs (12 atoms): from 17 s (225 k-points, light settings) to 88 s (225 k-points, spin-polarised, light settings) on 4 vCPUs (Intel Xeon), summing to 12 min.", "r²SCAN single point, 21 runs (spin-polarised): from 10 s (12 atoms, 320 k-points, light settings) to 2.8 min (24 atoms, 320 k-points) on 16 vCPUs, summing to 16 min.", "r²SCAN relaxation, 4 runs (spin-polarised): from 51 s (12 atoms, 240 k-points, 5 steps) to 92 s (12 atoms, 240 k-points, 7 steps) on 16 vCPUs (Intel Xeon), summing to 5.0 min.", "r²SCAN single point with band energies (12 atoms, 640 k-points, bands at 233 k-points, spin-polarised): 25 s on 16 vCPUs (AMD EPYC).", "r²SCAN single point with density of states (12 atoms, 128 k-points, 1,024-point k-mesh for the density of states, spin-polarised): 51 s on 16 vCPUs (AMD EPYC).", "r²SCAN+SOC single point with density of states (12 atoms, 128 k-points, 1,024-point k-mesh for the density of states): 71 s on 16 vCPUs (Intel Xeon).", "Together these used 7.1 vCPU-hours."]}}